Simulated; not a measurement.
{"formula": "Nb3Sn", "space_group": "Pm-3n", "property": "relaxed structure and ground state", "method": {"name": "HSEsol", "program": "dft", "in_general": "The crystal is relaxed with density functional theory in a plane-wave PAW code, using HSEsol, a hybrid of PBEsol with a quarter of exact exchange at short range, with spin. DFT starts from a learned potential's guess (PET-MAD or PET-OMat) where that lies near the starting structure, and from the starting structure too where the guess goes far. A few collinear magnetic orders are tried wherever a moment survives, and the relaxation keeps the starting symmetry unless such an order lowers it. All this is at 0 K, for perfectly ordered crystals, without zero-point energy, spin–orbit coupling, a Hubbard U or long-range dispersion forces. Here r²SCAN relaxes each crystal first and searches its magnetic orders. HSEsol then relaxes it again on a coarser k-mesh, and its energy is corrected to the usual mesh by the change that r²SCAN shows between the two. In HSE06, where we tested it, that leaves an error of about 2 meV per atom in an insulator, and up to 20 in a metal. Where both functionals give a crystal no moments and a gap of over 0.15 eV, and r²SCAN shows that the coarser mesh displaces its structure, that is corrected in the same way.", "caveats": ["HSEsol keeps HSE06's screening length, which HSE06's authors chose partly by its agreement with 13 solids' measured band gaps."]}, "notes": ["HSEsol began from r²SCAN's result, and ran on a coarser k-mesh. Its energy is corrected to the usual mesh by the change that r²SCAN shows between the two, which in a metal leaves it uncertain by 5 to 20 meV per atom."], "values": {"volume_Å3_per_atom": 18.03, "density_g_per_cm3": 9.15, "formation_energy_eV_per_atom": -0.296, "band_gap_eV": 0.0, "magnetic_order": "ferromagnetic", "net_spin_moment_μB_per_formula_unit": 0.71, "largest_atomic_spin_moment_μB": 0.13}, "structure": {"cell": {"a": 5.244}, "sites": [["Nb", "6c", 0.25, 0, 0.5], ["Sn", "2a", 0, 0, 0]], "relaxed_in": "HSEsol", "starting_structure": "a measured one from the Crystallography Open Database", "before_relaxation": {"space_group": "Pm-3n", "cell": {"a": 5.289}, "sites": [["Nb", "6c", 0.25, 0, 0.5], ["Sn", "2a", 0, 0, 0]]}}, "measured": ["Measured at an unlisted temperature: a = 5.289 Å (Transactions of the Metallurgical Society of AIME 230, 1494, 1964; COD 1523423). The relaxed volume is 2.5% smaller."], "notes_on_the_results": {"notes": ["Relaxed Nb₃Sn: space group Pm-3n, 8 atoms in the primitive cell, 18.03 Å³ per atom, 9.15 g/cm³", "Neighbours: Nb has 10 Nb (2 at 2.62 and 8 at 3.21 Å) and 4 Sn at 2.93 Å. Sn has 12 Nb at 2.93 Å [icosahedron].", "Formation energy: −0.296 eV per atom, from bcc Nb (space group Im-3m) and grey Sn (space group Fd-3m).", "Magnetism: ferromagnetic, with a net moment of 0.71 μB per formula unit (μ₀M = 0.115 T). The moments within atomic spheres, whose radii are about 0.4 of each atom's shortest bond and so grow with it, are Nb 0.13 μB. This order is the lowest that a search in r²SCAN found from seven collinear starts. In r²SCAN itself, the best order with opposed spins lies 1.9 meV per Nb above parallel spins.", "r²SCAN had relaxed the crystal to 18.65 Å³ per atom.", "Band gap (HSEsol): none, so it is a metal."]}, "run_times": {"this_calculation": ["The learned potential PET-MAD, first guess at the structure, which DFT may not use (8 atoms): 15 s on 4 vCPUs (AMD EPYC).", "r²SCAN single point, 13 runs: from 2 s (8 atoms, 256 k-points, light settings) to 70 s (16 atoms, 128 k-points, spin-polarised, light settings) on 4 vCPUs, summing to 5.1 min.", "r²SCAN single point (16 atoms, 128 k-points, spin-polarised, light settings): 11 s on 16 vCPUs (AMD EPYC).", "r²SCAN relaxation (8 atoms, 256 k-points, spin-polarised, 5 steps): 39 s on 4 vCPUs (AMD EPYC).", "HSEsol single point, 2 runs (8 atoms, 5×5×5 k-mesh): 32 s and 60 s (spin-polarised) on 16 vCPUs.", "HSEsol relaxation, 2 runs (8 atoms, 5×5×5 k-mesh, 5 steps): 78 s and 2.9 min (spin-polarised) on 16 vCPUs (AMD EPYC).", "Together these used 2.0 vCPU-hours."]}}